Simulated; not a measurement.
{"step": "Ti(C6H6)2* → Ti(C6H6)* + C6H6*", "covered_by": "H*, 24 in the cell, or 13.2 a nm²", "abbreviations": {"C6H6": "benzene, C6H6"}, "face": "C54-TiSi₂(111)", "about": "Part of a network of reactions for the thermal atomic layer deposition of TiSi2 on itself. The slab was cut from the crystal at rev-vdW-DF2's lattice (a = 4.805, b = 8.267, c = 8.541 Å), and is 6.9 Å thick, with its lowest 42% of atoms held and Si outermost. In rev-vdW-DF2 it had the lowest surface energy of 26 endings of 9 low-index faces that aren't polar, each in its smallest cell, at chemical potentials midway between those of the film's equilibria with its two neighbouring solids. In rev-vdW-DF2's tests of this slab with Cl, CO and an adatom, a finer k-mesh than the energies' moved an energy of adsorption by up to 0.01 eV (1.1%), a wider cell (where the site was the same) by 0.006 eV (0.5%), and more held layers by 0.04 eV (3.5%), where the percentages are of those energies' mean size. The film is taken to be this form of the crystal, though it may grow in another, or be amorphous.", "method": "Plane-wave PAW DFT in our DFT code. rev-vdW-DF2 made the structures and vibrations, from starts that learned potentials proposed, and r²SCAN+rVV10, optB88-vdW and RPBE are single points on those structures. optB88-vdW is close kin to rev-vdW-DF2, so their agreement shows little. RPBE has no dispersion, so it binds large fragments too weakly, to the slab and to each other. A star marks what is adsorbed. Energies are electronic, with no zero-point energy unless they say so. PET-MAD ran with D3 dispersion. The slab is Ti32Si64, with its lowest 40 atoms held, in a cell of 1.82 nm² by 27.5 Å, with a dipole correction. Its k-mesh is 2×2 shifted for structures and 2×2 shifted for energies, which are extrapolated from a Gaussian smearing of 0.2 eV. Each energy had a search for lower electronic states. rev-vdW-DF2's also tested for a magnet, and the other methods have spin only where it found one. In a bond or a structure the slab's atoms are marked (s) and the layer's (l), and z is from the slab's highest atom under the layer alone. Atoms count as bonded within 1.22 times the sum of their covalent radii plus 0.1 Å, and hollows of different stacking aren't told apart. Wavenumbers are with the slab held still, so by the reduced mass the stretch of a bond to one of its atoms is too low, by up to about half where that atom is much the lighter. The layer is held still too, so the stretch of a heavy atom's bond to one of its light atoms can be several times too low. The layer's copies are spectators, and whatever the equation names is added to them. Every structure has that same count, which stay whole on the slab but are arranged anew, and its energy is taken against the layer alone, as its own search arranged it, which needn't be the lowest way. What is added can squeeze the spectators into the rest of a small cell, which can cost more than on a wide face at this coverage. Only a metal atom that is added, bare or in a complex, may bond to spectators, and not if one of its ligands is their like. Any other bond to one counts as another species, and so as another step. Whether such a layer would form, or last at a process's temperature, isn't tested here. Each reactant and product is at its lowest found, in a cell of its own with the whole layer. But Ti(C6H6)2* was sought by landing the free molecule, so a lower form may lie behind a barrier. A path may pass through such a form, and the values still count from the given one.", "the_layer_alone_in_rev-vdW-DF2": {"copies_by_their_bonds": {"H to 1 Si and 1 Ti": 18, "H to 1 Si": 5, "H to 1 Si and 2 Ti": 1}, "it_rebuilds_the_face": "It moves atoms of the slab by up to about 1.4 Å."}, "search": "The learned potential PET-MAD began 32 scans, tried tops in 64 further arrangements of the spectators, and refined the lowest. Another search began from a low pose of Ti(C6H6)2* that DFT had relaxed. DFT tried only the lowest few paths, and a lower one may exist. Moves between sites, of the spectators too, are taken to be faster than the step.", "known_errors": ["Against 15 barriers of small molecules on Ru, Rh, Ir and NiAl, derived from measurements (three are those of functionals that match molecular beams, one of them RPBE), the mean absolute error was 0.41 eV (46% of the mean size) in rev-vdW-DF2, 0.50 (55%) in r²SCAN+rVV10, 0.35 (39%) in optB88-vdW and 0.16 (18%) in RPBE. On average rev-vdW-DF2 put the 7 from the gas 0.56 eV (77%) too low, the 5 splittings on the surface 0.29 eV (31%) too low and the 3 recombinations 0.28 eV (22%) too high. In rev-vdW-DF2, 29 differences between them of over 0.2 eV (0.87 on average) were 58% off, and 86% had the right sign. So rev-vdW-DF2 missed our pass mark (0.2 eV and 25%, with differences under 50% off and 85% right in sign). RPBE met it. Trends between faces are barely tested. No measured case had a halogen, a precursor or a large ligand, or was on Mo or a silicide.", "In all 26 whole reactions that were checked against tabulated enthalpies (of metal halides, carbonyls and RuO₄), all four methods put the way from the gaseous precursor to the film too far uphill, by a mean 1.6 to 1.9 eV a molecule (47% to 57% of the mean size). Their spread doesn't show this error, and how it's shared among the steps is unknown.", "That check is of clean faces. Among spectators only two values were checked, water's binding among O on Ru and CO's barrier to burning among O on Rh (with 0.44 of a layer, against the measured 0.5), and the mean absolute error was 0.18 eV (20% of the mean size) in rev-vdW-DF2, 0.33 (37%) in r²SCAN+rVV10, 0.18 (21%) in optB88-vdW and 0.27 (30%) in RPBE. These are too few for a pass.", "A lower arrangement may exist. A fragment that is no step's reactant has seldom had such a start.", "Of 161 random states and tops on covered faces, a search twice as long from another seed found one lower by over 0.1 eV for 29 (18%), by 1.12 eV at most, and only a higher one for 25. It found one for 1 of the 2 that had none.", "In 14 random cases with no spin in the narrower cells, VASP's r²SCAN+rVV10 gave the saddles' heights over their two ends within 0.008 eV of this program's on average (1.0% of their mean size), and 0.04 eV at worst."], "outcome": "The top is a saddle that was converged on DFT's forces, with a negative curvature along its mode. DFT relaxations from its two sides gave the structures before and after it. Those could stop at 0.05 eV/Å, so either may be a shelf and no true minimum. It's the highest point of a path of several stages, not all of which DFT followed. The saddle's mode hardly changes the reacting Ti–C distance, so it's mainly another motion, such as a turn, a slide or an approach to the slab.", "top_above_the_reactants_eV": {"covered": {"r²SCAN+rVV10": 0.67, "optB88-vdW": 0.59, "RPBE": 1.2}, "clean": {"rev-vdW-DF2": 0.8, "optB88-vdW": 0.72, "RPBE": 0.62}}, "top_above_the_free_molecule_eV": {"covered": {"r²SCAN+rVV10": -0.13, "optB88-vdW": -0.35, "RPBE": 1.51, "signs": "differ, but only by RPBE's"}, "clean": {"rev-vdW-DF2": -0.26, "r²SCAN+rVV10": -0.51, "optB88-vdW": -0.44, "RPBE": 0.86}}, "rise_of_the_top_from_the_clean_face_eV": {"r²SCAN+rVV10": 0.38, "optB88-vdW": 0.09, "RPBE": 0.64, "signs": "agree"}, "rates": {"about": "By transition-state theory, at kT/h over the highest in free energy of the top and the two sides, with no tunnelling, diffusion or count of equivalent paths. Where two fragments meet, a constant is per site, and is to be multiplied by both coverages. The adsorbate's atoms vibrate harmonically on a rigid slab, with imaginary modes and those under 50 cm⁻¹ raised to that, which understates the entropy of what is loosely bound. They leave out the layer's own vibrations and the entropy of its arrangements. The products apart have no energy here, so no rise to them is counted.", "°C": [200, 300, 400], "forward": {"rev-vdW-DF2_zero_point_change_to_the_top_eV": 0.06, "rev-vdW-DF2_prefactor_over_the_top_at_300_°C_per_s": "3.5e+11", "log10_rate_constant_per_s": {"rev-vdW-DF2": [4.0, 5.3, 6.2], "r²SCAN+rVV10": [3.8, 5.2, 6.1], "optB88-vdW": [4.6, 5.8, 6.7], "RPBE": [-1.9, 0.5, 2.1], "range": [6.5, 5.3, 4.6], "range_without_RPBE": [0.8, 0.6, 0.6]}}, "from_the_gas": {"about": "Of an ideal gas that is trapped at every collision, and then either leaves or takes this step, on 15 sites a nm². It assumes a free way to where the path begins, which may be a ready hole in the layer, so the real chance may be orders of magnitude lower.", "collisions_per_site_and_s_at_10_Pa": [5700.0, 5100.0, 4700.0], "log10_chance_per_collision_if_the_way_in_is_free": {"rev-vdW-DF2": [-5.1, -5.0, -4.9], "r²SCAN+rVV10": [-5.0, -5.0, -4.9], "optB88-vdW": [-2.6, -3.0, -3.2], "RPBE": [-22.4, -19.3, -17.1], "range": [19.8, 16.3, 13.9], "range_without_RPBE": [2.5, 2.0, 1.7]}}}, "in_rev-vdW-DF2": {"apart": {"Ti(C6H6)2*": "it lies clear of the slab"}, "along_the_path": {"before": {"eV_against_the_top_on_the_structures_mesh": -0.54, "parting_Ti1–C14_Å": 2.34, "bonded": "Ti to 1 Si; Ti to a spectator's H"}, "top": {"eV_against_the_top_on_the_structures_mesh": 0.0, "parting_Ti1–C14_Å": 2.31, "bonded": "Ti to 1 Si; Ti to a spectator's H"}, "after": {"eV_against_the_top_on_the_structures_mesh": -0.86, "parting_Ti1–C14_Å": 4.71, "bonded": "Ti to 2 Si and 1 Ti; Ti to a spectator's H (×2)"}}, "at_the_top": {"bonds_to_the_slab_Å": {"Ti1–Si(s)": [2.63]}, "own_bonds_Å": {"Ti1–C2": 2.35, "Ti1–C4": 2.27, "C2–C4": 1.43, "Ti1–C6": 2.41, "C4–C6": 1.43, "Ti1–C8": 2.42, "C6–C8": 1.39, "Ti1–C10": 2.28, "C8–C10": 1.43, "Ti1–C12": 2.36, "C2–C12": 1.39, "C10–C12": 1.43, "Ti1–C14": 2.31, "Ti1–C16": 2.56, "C14–C16": 1.41, "C16–C18": 1.4, "C18–C20": 1.4, "C20–C22": 1.4, "Ti1–C24": 2.55, "C14–C24": 1.42, "C22–C24": 1.4}, "bader_charge_e": 0.78, "bader_charges_e": {"Ti1": 1.4, "C2": -0.11, "C4": -0.17, "C6": -0.1, "C8": -0.1, "C10": -0.18, "C12": -0.11, "C14": -0.18, "C16": -0.09, "C18": -0.03, "C20": -0.02, "C22": -0.03, "C24": -0.1}, "work_function_eV": {"the_layer_alone": 4.57, "with_it": 3.52}, "moment_of_the_cell_μB": 0.41, "wavenumbers_cm-1": "85i 55 59 73 84 96 105 115 129 176 188 238 263 293 336 378 400 417 427 575 580 589 595 611 667 692 726 767 811 827 830 831 893 923 940 947 962 963 970 982 997 1002 1006 1011 1033 1095 1126 1138 1146 1147 1155 1309 1327 1335 1346 1413 1419 1444 1446 1451 1513 1519 1544 3075 3079 3087 3088 3093 3099 3100 3102 3103 3116 3121 3124", "to_the_nearest_spectators_Å": ["Ti1–H(l) 1.86", "H15–H(l) 1.98", "H13–H(l) 2.00"], "structure_Å": "Ti1 0.00 0.00 2.13; C2 -1.62 1.70 2.22; H3 -2.32 1.99 1.43; C4 -1.95 0.62 3.09; H5 -2.93 0.14 3.03; C6 -1.10 0.44 4.23; H7 -1.39 -0.27 5.01; C8 0.14 1.06 4.30; H9 0.80 0.83 5.13; C10 0.61 1.90 3.23; H11 1.57 2.40 3.28; C12 -0.38 2.32 2.29; H13 -0.12 3.12 1.60; C14 1.08 -2.00 1.74; H15 1.16 -2.07 0.66; C16 -0.03 -2.55 2.42; H17 -0.83 -3.03 1.85; C18 -0.07 -2.52 3.81; H19 -0.92 -2.96 4.34; C20 0.99 -1.96 4.54; H21 0.96 -1.95 5.63; C22 2.06 -1.35 3.86; H23 2.87 -0.88 4.43; C24 2.12 -1.37 2.47; H25 2.99 -0.97 1.94; Si(s) 1.04 0.89 -0.11; H(l) -1.02 -0.49 0.65; H(l) 2.62 -3.31 0.15; H(l) 1.12 4.65 1.23"}}, "notes": ["Ti(C6H6)2* is bound differently on the clean face (Ti to 1 Si), so the two faces' values are of unlike states.", "On the clean face, the saddle's mode hardly changes the reacting Ti–C distance, so it's mainly another motion, such as a turn, a slide or an approach to the slab.", "In RPBE the reactant lies above the free molecule at this structure, so barriers and rates from that state mean little there."], "doubts": ["The barrier to getting through the layer from the gas has no estimate here, and may be what limits this step."], "notes_on_the_results": {"doubts": ["Ti(C6H6)2*, with the layer, moves an atom of the slab by about 1.35 Å, so it doesn't simply lie on the face as that was cut.", "The top, with the layer, moves an atom of the slab by about 1.39 Å, so it doesn't simply lie on the face as that was cut.", "The top is taken against the reactant's rearranged layer too."]}, "run_times": ["a search for a fragment's layers with the learned potential PET-MAD (139 atoms): 2,913 s on 16 vCPUs (AMD EPYC).", "anneals by molecular dynamics, and relaxations with a learned potential, and not DFT (120 atoms): 164 s on one shared H100.", "relaxations with a learned potential, and not DFT (120 atoms): 1 s on one shared H100.", "rev-vdW-DF2 relaxation of a slab in our DFT code, 5 runs (120 atoms): 75 to 869 s each on 16 vCPUs (AMD EPYC, Intel Xeon).", "rev-vdW-DF2 single point on a slab in our DFT code, with a search for lower electronic states, 6 runs (120 to 145 atoms): 33 to 1,295 s each on 16 vCPUs (AMD EPYC, Intel Xeon).", "a search for a fragment's poses with the learned potential PET-MAD (121 atoms): 1,454 s on 16 vCPUs (AMD EPYC).", "a search for a step's saddles with the learned potential PET-MAD, 4 runs (121 to 145 atoms): 2,450 to 8,024 s each on 16 vCPUs (AMD EPYC, Intel Xeon).", "a search for a fragment's poses among spectators with the learned potential PET-MAD (145 atoms): 2,500 s on 16 vCPUs (Intel Xeon).", "rev-vdW-DF2 search for a saddle and its ends in our DFT code, with the learned potential PET-MAD choosing the steps, 3 runs (145 atoms): 2,705 to 13,561 s each on 16 vCPUs (Intel Xeon).", "r²SCAN+rVV10 single point on a slab in our DFT code, with a search for lower electronic states, 3 runs (120 to 145 atoms): 116 to 414 s each on 16 vCPUs (AMD EPYC, Intel Xeon).", "optB88-vdW single point on a slab in our DFT code, with a search for lower electronic states, 3 runs (120 to 145 atoms): 78 to 406 s each on 16 vCPUs (Intel Xeon).", "RPBE single point on a slab in our DFT code, with a search for lower electronic states, 3 runs (120 to 145 atoms): 38 to 359 s each on 16 vCPUs (Intel Xeon).", "rev-vdW-DF2 force constants of an adsorbate by finite differences in our DFT code, 5 runs (145 atoms): 1,020 to 3,948 s each on 16 vCPUs (AMD EPYC, Intel Xeon)."]}